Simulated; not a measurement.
{"formula": "CaLa5Zn4", "space_group": "P4/mmm", "property": "magnetic moments under pressure", "method": {"name": "r²SCAN, from cells of slightly less and more volume with the shape and atoms relaxed, at 0 K", "program": "dft", "known_error": "In our tests of r²SCAN on three strongly magnetic metals, the net moment's fall with pressure was within 12% of the measured one in two of them, but three times too small in YFe₂, and in 29 crystals whose d ln m/d ln V was 1 or more, another meta-GGA found no magnetic order in half, and typically differed by a factor of two in the rest."}, "caution": "The crystal's structure or ground state is in some doubt; see the notes after the results.", "values": {"log_moment_slope_with_log_volume": 1.82, "hydrostatic_bulk_modulus_GPa": 35.5}, "structure": {"cell": {"a": 3.793, "c": 20.417}, "sites": [["Ca", "1a", 0, 0, 0], ["La", "1d", 0.5, 0.5, 0.5], ["La", "2h", 0.5, 0.5, 0.143], ["La", "2h", 0.5, 0.5, 0.3183], ["Zn", "2g", 0, 0, 0.2269], ["Zn", "2g", 0, 0, 0.409]], "relaxed_in": "r²SCAN", "starting_structure": "a calculated one from the Alexandria database"}, "ground_state": {"method": "r²SCAN", "program": "dft", "energy_above_hull_meV_per_atom": 18, "magnetic_order": "ferrimagnetic"}, "notes_on_the_results": {"notes": ["With 2% less and more volume (steps of 0.02 in ln V), and the shape and atoms relaxed, in the same magnetic order, the pressure changes by +0.74 and −0.68 GPa, which is a bulk modulus of 35.5 GPa. Each 1% of volume changes a by 0.23% and c by 0.53%.", "The integral of the spin density's size, which is 0.20 μB per atom, changes by −4.54% when squeezed and by +2.74% when stretched, so d ln m/d ln V is 1.82. The net moment changes by −0.097 and +0.048 μB per formula unit.", "The remaining notes are on the crystal's structure and ground state.", "DFT often gives a metal weak moments that the real one lacks, so this one's may not be real."]}, "run_times": {"this_property": ["r²SCAN relaxation in a fixed cell, 5 runs (10 atoms, 324 k-points, spin-polarised): from 91 s (2 steps) to 3.0 min (3 steps) on 16 vCPUs (AMD EPYC), summing to 11 min."]}}